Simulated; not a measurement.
{"formula": "NiInNbS3", "space_group": "Cmcm", "property": "band gap", "method": {"name": "HSE06, without phonons or spin–orbit coupling, but for the values that name the coupling", "program": "dft", "known_error": "In our tests HSE06 closed several narrow gaps, of up to 0.3 eV, and an optical one of 0.75 eV. A zero can also be false where the real crystal has a lower symmetry."}, "notes": ["The calculation keeps the crystal's symmetry, so it could miss a gap that needs orbitals or charges to order, or atoms to pair.", "The change that spin–orbit coupling makes to the gap is from HSE06 made self-consistent with it."], "structure": {"cell": {"a": 3.445, "b": 13.919, "c": 9.326}, "sites": [["Ni", "4c", 0, 0.4664, 0.25], ["In", "4c", 0, 0.748, 0.25], ["Nb", "4a", 0, 0, 0], ["S", "4c", 0, 0.0659, 0.25], ["S", "8f", 0, 0.3739, 0.0561]], "relaxed_in": "r²SCAN", "starting_structure": "a calculated one from the Alexandria database"}, "values": {"band_gap_eV": 0.0, "band_gap_with_spin_orbit_eV": 0.0}, "ground_state": {"method": "r²SCAN", "program": "dft", "energy_above_hull_meV_per_atom": 105, "band_gap_eV": 0.0, "magnetic_order": "none"}, "notes_on_the_results": {"notes": ["The valence and conduction bands overlap, by at least 0.65 eV.", "With the coupling, the valence and conduction bands overlap, by at least 0.61 eV."]}, "run_times": {"this_property": ["HSE06 single point with band energies (12 atoms, 81 k-points, bands at 13 k-points): 18 s on 16 vCPUs (AMD EPYC).", "HSE06 single point (12 atoms, 81 k-points): 13 s on 16 vCPUs (AMD EPYC).", "r²SCAN+SOC single point with band energies (12 atoms, 120 k-points, with a search for the band edges over many further k-points): 9 s on 16 vCPUs (AMD EPYC).", "HSE06+SOC single point with band energies (12 atoms, 81 k-points, bands at 3 k-points): 4.0 min on 32 vCPUs (Intel Xeon).", "Together these used 2.3 vCPU-hours."]}}